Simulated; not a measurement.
{"formula": "Au6SnBi", "space_group": "Pmm2", "property": "plasma frequency and Fermi velocity", "method": {"name": "r²SCAN", "program": "The DFT code and BoltzTraP2 26.3.1", "known_error": "In our tests on 28 metals, its plasma frequencies missed the measured ones by 13% in the median and were mostly too high, most of all in the magnets Fe and FeSn, at 1.7 and 2.6 times the measured."}, "notes": ["BoltzTraP2 interpolated the bands from 1408 irreducible k-points. The sums over the Fermi surface are at 300 K, without spin–orbit coupling. The plasma frequency is Drude's, unscreened. All electrons are taken to have one mean free path λ, which isn't calculated. Correlations that make electrons heavier are left out."], "structure": {"cell": {"a": 4.429, "b": 6.24, "c": 5.92}, "sites": [["Au", "1a", 0, 0, 0], ["Au", "1d", 0.5, 0.5, 0.4686], ["Au", "2g", 0, 0.247, 0.5913], ["Au", "2h", 0.5, 0.269, 0.9103], ["Sn", "1b", 0, 0.5, 0.1269], ["Bi", "1c", 0.5, 0, 0.3626]], "relaxed_in": "r²SCAN", "starting_structure": "a calculated one from the Alexandria database"}, "values": {"plasma_frequency_eV": 5.17, "rms_fermi_velocity_1e5_m_per_s": 7.9, "resistivity_times_mean_free_path_1e-16_ohm_m2": 15.7, "lowest_plasma_frequency_eV": 4.58, "highest_plasma_frequency_eV": 5.79, "resistivity_times_mean_free_path_along_best_axis_1e-16_ohm_m2": 13.4, "resistivity_times_mean_free_path_along_worst_axis_1e-16_ohm_m2": 18.9}, "ground_state": {"method": "r²SCAN", "program": "dft", "energy_above_hull_meV_per_atom": 61, "magnetic_order": "none"}, "notes_on_the_results": {"notes": ["The plasma frequency is 5.79 eV along a, 5.07 along b and 4.58 along c, with a root mean square of 5.17. On their own k-mesh, these sums have 0.34 states per eV and atom at the Fermi level.", "The resistivity times λ is 13.4 × 10⁻¹⁶ Ω m² along a, 15.9 along b and 18.9 along c, with a harmonic mean of 15.7."]}, "run_times": {"this_property": ["r²SCAN single point with band energies (8 atoms, 280 k-points, bands at 96 k-points): 71 s on 4 vCPUs (Intel Xeon).", "r²SCAN single point with band energies, 7 runs (8 atoms, 280 k-points): from 13 s (bands at 528 k-points) to 45 s (bands at 704 k-points) on 16 vCPUs, summing to 3.1 min.", "BoltzTraP2, band interpolation and Boltzmann transport, 4 runs (8 atoms, 5 bands): from 8 s (96 irreducible k-points) to 16 s (1,408 irreducible k-points) on 4 vCPUs (Intel Xeon), summing to 40 s.", "Together these used 57 vCPU-minutes."]}}